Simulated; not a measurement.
{"formula": "NaLiSb2S4", "space_group": "C2", "property": "effective masses", "method": {"name": "r²SCAN without spin–orbit coupling or phonons, as the bare bands' conductivity masses, averaged over each edge's carriers at 300 K", "program": "The DFT code and BoltzTraP2 26.3.1", "known_error": "In our tests against HSE06 with spin–orbit coupling, r²SCAN's mean masses were 8% off for the electrons of 12 semiconductors and 13% off for the holes of nine, which were mostly too light."}, "notes": ["A carrier's mass is the harmonic mean over directions.", "The distance to the next band is the least at one k-point, among the states within 0.1 eV of the edge.", "Spin–orbit coupling on its heavy atoms can change the masses markedly.", "Coordinates of k are in the reciprocal axes of the conventional cell."], "caution": "The crystal's structure or ground state is in some doubt; see the notes after the results.", "values": {"electron_mass_mₑ": 0.44, "electron_masses_by_direction_mₑ": {"along b": 0.28, "at 3° from a": 0.31, "at 3° from the normal to the ab plane": 7.9}, "electron_density_of_states_mass_mₑ": 1.2, "effective_density_of_conduction_states_at_300_K_per_cm3": 3.4e+19, "conduction_bottom_at": "near k = (0.99, 0, −0.61)", "distance_to_the_next_conduction_band_eV": 0.05, "hole_mass_mₑ": 0.34, "hole_masses_by_direction_mₑ": {"at 7° from a": 0.23, "along b": 0.3, "at 7° from the normal to the ab plane": 0.74}, "hole_density_of_states_mass_mₑ": 0.36, "effective_density_of_valence_states_at_300_K_per_cm3": 5.3e+18, "valence_top_at": "zone-boundary point k = (0, 1, 0)", "distance_to_the_next_valence_band_eV": 0.85}, "structure": {"cell": {"a": 8.068, "b": 8.262, "c": 6.812, "beta": 125.37}, "sites": [["Na", "2a", 0, 0, 0], ["Li", "2b", 0, 0.242, 0.5], ["Sb", "2a", 0, 0.5354, 0], ["Sb", "2b", 0, 0.7415, 0.5], ["S", "4c", 0.2293, 0.5503, 0.4936], ["S", "4c", 0.2323, 0.7294, 0.0031]], "relaxed_in": "r²SCAN", "starting_structure": "a calculated one from the Open Quantum Materials Database"}, "ground_state": {"method": "r²SCAN", "program": "dft", "energy_above_hull_meV_per_atom": 14, "magnetic_order": "none"}, "notes_on_the_results": {"notes": ["The remaining notes are on the crystal's structure and ground state.", "Without spin–orbit coupling, a narrow gap in r²SCAN of a compound of Sb, Te, Hg or Tl can be too wide as well as too narrow."]}, "run_times": {"this_property": ["r²SCAN single point with band energies, 2 runs (8 atoms, 60 k-points): 10 s (bands at 1 k-point) and 15 s (bands at 88 k-points) on 4 vCPUs (Intel Xeon).", "r²SCAN single point with band energies, 4 runs (8 atoms, 60 k-points): from 8 s (bands at 268 k-points) to 16 s (bands at 320 k-points) on 16 vCPUs, summing to 48 s.", "BoltzTraP2, band interpolation and Boltzmann transport (8 atoms, 3 bands, 579 irreducible k-points): 6 s on 4 vCPUs (AMD EPYC).", "Together these used 15 vCPU-minutes."]}}